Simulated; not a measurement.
{"formula": "Zn2SiO4", "space_group": "R-3", "property": "relaxed structure and ground state", "method": {"name": "r²SCAN", "program": "dft", "in_general": "The crystal is relaxed with density functional theory in a plane-wave PAW code, using r²SCAN, a meta-GGA functional, with spin. DFT starts from a learned potential's guess (PET-MAD or PET-OMat) where that lies near the starting structure, and from the starting structure too where the guess goes far. A few collinear magnetic orders are tried wherever a moment survives, and the relaxation keeps the starting symmetry unless such an order lowers it. All this is at 0 K, for perfectly ordered crystals, without zero-point energy, spin–orbit coupling, a Hubbard U or long-range dispersion forces."}, "structure": {"cell": {"a": 13.942, "c": 9.289}, "sites": [["Zn", "18f", 0.0171, 0.2094, 0.0844], ["Zn", "18f", 0.0222, 0.2145, 0.4183], ["Si", "18f", 0.0155, 0.2114, 0.7504], ["O", "18f", 0.0036, 0.3219, 0.7488], ["O", "18f", 0.077, 0.2057, 0.8965], ["O", "18f", 0.082, 0.2079, 0.6068], ["O", "18f", 0.105, 0.2156, 0.25]], "relaxed_in": "r²SCAN", "starting_structure": "a measured one from the Crystallography Open Database", "before_relaxation": {"space_group": "R-3", "cell": {"a": 13.948, "c": 9.315}, "sites": [["Zn", "18f", 0.0174, 0.2091, 0.0846], ["Zn", "18f", 0.0231, 0.215, 0.4186], ["Si", "18f", 0.0161, 0.2116, 0.7506], ["O", "18f", 0.0042, 0.322, 0.751], ["O", "18f", 0.0773, 0.2056, 0.8964], ["O", "18f", 0.0836, 0.2092, 0.6074], ["O", "18f", 0.106, 0.2164, 0.2505]]}}, "values": {"volume_Å3_per_atom": 12.41, "density_g_per_cm3": 4.26, "formation_energy_eV_per_atom": -2.263, "cohesive_energy_eV_per_atom": 4.97, "band_gap_eV": 3.49, "least_direct_gap_eV": 3.49, "magnetic_order": "none"}, "measured": ["Measured at an unlisted temperature: a = 13.948 Å and c = 9.315 Å (Klaska et al., Acta Crystallographica B, 1978; COD 9007627). The relaxed volume is 0.4% smaller. In the measured cell, the relaxed fractional coordinates put every atom within 0.03 Å of its measured place."], "notes_on_the_results": {"notes": ["Relaxed Zn₂SiO₄: space group R-3, 42 atoms in the primitive cell, 12.41 Å³ per atom, 4.26 g/cm³", "Neighbours: Zn1 and Zn2 have 4 O at 1.94 to 1.98 Å [ZnO₄ tetrahedron, angles 104 to 117°]. Si has 4 O (2 at 1.63 and 2 at 1.64 Å) [SiO₄ tetrahedron]. O1, O2, O3 and O4 have 1 Si at 1.63 to 1.64 Å and 2 Zn at 1.94 to 1.98 Å. The shortest Zn–Si distance is 3.09 Å and Zn–Zn 3.10 Å.", "Formation energy: −2.263 eV per atom, from hcp Zn (space group P6_3/mmc), Si (space group Fd-3m) and O₂ molecules.", "Cohesive energy: 4.97 eV per atom, from free atoms. The elements' own are Zn 1.47, Si 4.67, O 2.84. The calculated values leave out spin–orbit coupling, which hardly changes the cohesive energy of this crystal. That estimate has only the changes in the elements' own cohesive energies.", "Magnetism: no moments survive from a start with parallel spins.", "Band gap (r²SCAN): 3.49 eV, direct, at Γ."]}, "run_times": {"this_calculation": ["The learned potential PET-MAD, first guess at the structure, which DFT may not use (42 atoms): 16 s on 4 vCPUs (AMD EPYC).", "r²SCAN single point (42 atoms, 3×3×3 k-mesh, spin-polarised): 31 s on 4 vCPUs (Intel Xeon 6975P-C).", "r²SCAN single point (42 atoms, 100 k-points): 16 s on 16 vCPUs (AMD EPYC).", "r²SCAN relaxation (42 atoms, 3×3×3 k-mesh, 4 steps): 18 s on 4 vCPUs (AMD EPYC 9R45).", "r²SCAN single point with band energies, 2 runs (42 atoms, 3×3×3 k-mesh): 17 s (bands at 3 k-points) and 32 s (bands at 47 k-points) on 4 vCPUs.", "Together these used 12 vCPU-minutes."]}}